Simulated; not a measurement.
{"material": "amorphous La₅₂Nb₃₄Ga₁₄ oxide", "family": "optical oxide films and glasses", "design": {"base": "La", "second": "Ga", "second_percent": 14, "third": "Nb", "third_percent": 34, "fourth": null, "fourth_percent": 0}, "nominal_atomic_percent": {"Ga": 4.93, "La": 18.31, "Nb": 11.97, "O": 64.79}, "method": "One cell of this glass, which learned potentials quenched from the melt and DFT then relaxed. One cell's values scatter about the glass's. Springs kept the hot anions from pairing. So fast a quench leaves more disorder than a real glass has, and the composition may really crystallise or unmix. VASP then calculated the cells in r²SCAN+rVV10 at one k-point, without spin. A cell counts as relaxed if no force is over 0.15 eV/Å. A learned potential proposes how the ions follow a strain or a field, and directions in which it slides are pinned. That can leave one cell's modulus a fifth too high. The moduli are Voigt's averages, an upper bound. Neighbours are counted within 1.32 times the cation's usual distance to its three nearest anions, and their means are over the cations. The mean bond length averages each kind of bond's median. The formation energy is from the elements' crystals and molecules, whose runs had their own cutoff and k-meshes, with no correction. The electrons' responses are plain r²SCAN's. The spectrum is of independent electrons on a finer mesh, with the empty bands raised by HSE06's shift. Tauc's line is fitted where α is 30,000 to 200,000 per cm, and no gap is given where it ends well below the cells' lowest transitions. The index is at 633 nm, from ε∞ in a finite field, with that spectrum's dispersion.", "check_against_measurements": {"summary": "Against measurements on dense films and bulk glasses of oxides and oxynitrides, this method's mean error, and its root-mean-square error in a change, were: density 1% low and 5% (45 cases); Young's modulus 18% low and 21% (29 cases); index 1% high and 3% (34 cases); dielectric constant κ 3% low and 37% (76 cases); Tauc gap 13% low and 23% (31 cases, and 1 with no value). Over amorphous materials of all sorts, they were 1% high and 2% for 50 bond lengths, and 1% high and 13% for 53 coordination numbers. No formation energy or thermal conductivity was compared.", "properties": {"density": {"bar": "met", "least_change_taken_as_resolved": "12%"}, "Young's modulus": {"bar": "missed, with an error in a change of 21% (23% among films), against a bar of 11% and 64% for predicting no change", "least_change_taken_as_resolved": "26%"}, "refractive index": {"bar": "missed, with an error in a change of 4.1% among films, against a bar of 3.5% and 19% for predicting no change", "least_change_taken_as_resolved": "7%"}, "dielectric constant κ": {"bar": "missed, with an error in a change of 37% (45% among films), against a bar of 15% and 90% for predicting no change", "least_change_taken_as_resolved": "57%"}, "Tauc gap": {"bar": "missed, with an error in a change of 23%, against a bar of 9% and 39% for predicting no change", "least_change_taken_as_resolved": "26%"}, "mean bond length": {"bar": "missed, with an error in a change of 2.7% among films, against a bar of 2% and 22% for predicting no change", "least_change_taken_as_resolved": "4%"}, "mean coordination number": {"bar": "missed, with an error in a change of 13% (15% among films), against a bar of 10% and 69% for predicting no change", "least_change_taken_as_resolved": "17%"}}}, "known_limit": "In the comparison with measurements, five of nine films with much La or Zr had a calculated κ of 1.6 to 1.8 times the measured one, though two of LaLuO₃ had a third too little. So a rise in κ that comes from adding either may not be real.", "atoms_in_the_cell": {"Ga": 5, "La": 19, "Nb": 12, "O": 66}, "density_g_per_cm3": 5.792, "youngs_modulus_gpa": 88.384, "mean_coordination": 6.528, "mean_bond_length_angstrom": 2.301, "formation_energy_ev_per_atom": -3.286, "bulk_modulus_gpa": 81.342, "shear_modulus_gpa": 33.506, "failures": [], "structure_from_the_learned_potential": {"cubic_cell_side_angstrom": 11.479, "positions_angstrom": {"Ga": [[8.748, 7.79, 7.696], [11.279, 2.531, 9.784], [6.795, 0.241, 5.366], [7.617, 8.673, 5.037], [1.082, 2.441, 6.7]], "La": [[4.308, 9.357, 4.996], [6.574, 3.703, 5.577], [0.817, 3.001, 2.298], [1.122, 11.455, 4.219], [9.769, 0.147, 7.551], [3.848, 4.817, 1.329], [6.062, 9.282, 8.862], [0.108, 5.882, 0.244], [6.108, 1.865, 2.131], [8.823, 4.144, 8.416], [11.131, 8.895, 9.85], [3.449, 9.166, 0.661], [10.23, 8.855, 2.639], [7.835, 6.996, 0.024], [2.897, 5.265, 5.444], [8.794, 0.763, 11.097], [2.139, 4.454, 9.153], [2.438, 11.261, 8.059], [10.139, 5.815, 5.022]], "Nb": [[8.532, 4.062, 2.18], [0.409, 9.017, 6.295], [1.73, 7.238, 3.035], [0.541, 0.033, 0.361], [3.671, 1.936, 4.6], [4.193, 1.161, 10.792], [9.601, 2.194, 4.654], [5.807, 3.954, 9.808], [6.567, 9.707, 1.804], [6.286, 1.095, 8.453], [2.959, 7.673, 8.668], [6.293, 6.247, 3.256]], "O": [[1.518, 8.83, 8.21], [10.64, 11.094, 10.058], [9.663, 2.022, 9.062], [4.808, 11.306, 9.453], [7.453, 8.812, 6.865], [6.283, 9.16, 0.058], [7.323, 4.878, 10.423], [4.828, 2.796, 0.135], [8.605, 0.677, 5.424], [4.661, 2.282, 8.995], [3.248, 6.079, 7.753], [1.168, 2.147, 8.604], [0.356, 10.914, 7.346], [7.83, 8.359, 2.172], [10.182, 7.806, 0.204], [2.446, 7.058, 1.295], [7.935, 2.671, 3.715], [10.97, 1.751, 6.072], [1.807, 4.217, 0.394], [7.427, 11.347, 1.585], [8.129, 7.962, 9.431], [5.783, 1.573, 4.583], [5.08, 5.161, 4.058], [4.086, 8.199, 10.081], [6.138, 7.623, 4.55], [9.333, 5.301, 1.031], [9.176, 7.911, 4.588], [6.309, 4.371, 8.059], [5.799, 11.314, 6.909], [1.506, 0.637, 1.83], [2.082, 9.795, 5.771], [3.576, 0.078, 4.198], [4.32, 4.984, 10.28], [2.46, 1.226, 6.321], [6.631, 4.347, 1.964], [5.577, 6.726, 1.603], [10.284, 8.836, 7.58], [4.216, 3.308, 5.829], [8.468, 2.549, 1.123], [0.634, 7.274, 5.62], [11.329, 6.794, 2.8], [1.339, 9.099, 2.81], [11.27, 1.847, 0.025], [2.006, 5.199, 3.214], [7.976, 5.482, 3.788], [10.98, 9.884, 4.916], [10.734, 1.382, 3.417], [10.204, 3.905, 3.353], [6.819, 10.197, 4.31], [4.854, 9.464, 2.522], [1.558, 6.74, 9.84], [4.122, 8.792, 7.508], [7.247, 2.077, 7.244], [6.948, 2.165, 10.015], [2.407, 0.875, 10.613], [4.014, 2.751, 2.89], [9.123, 3.706, 5.912], [1.281, 4.243, 6.782], [10.556, 10.826, 1.234], [4.738, 0.114, 0.727], [7.58, 11.272, 9.065], [1.811, 2.431, 4.268], [9.112, 6.103, 7.19], [11.13, 4.391, 9.789], [1.417, 9.917, 11.192], [3.134, 7.428, 4.304]]}}, "structure_relaxed_by_dft": {"cubic_cell_side_angstrom": 11.393, "positions_angstrom": {"Ga": [[8.665, 7.724, 7.626], [11.186, 2.473, 9.694], [6.735, 0.253, 5.316], [7.562, 8.604, 5.0], [1.087, 2.425, 6.55]], "La": [[4.297, 9.302, 5.022], [6.545, 3.733, 5.535], [0.899, 2.97, 2.286], [1.11, 11.354, 4.171], [9.663, 0.094, 7.47], [3.829, 4.836, 1.323], [6.013, 9.208, 8.829], [0.138, 5.852, 0.288], [6.037, 1.882, 2.106], [8.797, 4.108, 8.366], [11.063, 8.815, 9.766], [3.455, 9.077, 0.665], [10.119, 8.808, 2.633], [7.775, 6.947, 0.046], [2.835, 5.202, 5.388], [8.721, 0.731, 11.039], [2.103, 4.375, 9.082], [2.409, 11.182, 8.054], [10.116, 5.738, 4.989]], "Nb": [[8.484, 4.038, 2.171], [0.416, 8.929, 6.244], [1.703, 7.223, 3.048], [0.558, 0.032, 0.341], [3.657, 1.922, 4.614], [4.151, 1.188, 10.722], [9.549, 2.141, 4.591], [5.769, 3.962, 9.712], [6.51, 9.648, 1.866], [6.207, 1.089, 8.374], [2.953, 7.569, 8.614], [6.243, 6.225, 3.209]], "O": [[1.505, 8.7, 8.119], [10.593, 11.023, 9.987], [9.57, 1.967, 8.968], [4.733, 11.222, 9.393], [7.396, 8.811, 6.825], [6.253, 9.121, 0.098], [7.29, 4.871, 10.325], [4.806, 2.828, 0.125], [8.557, 0.609, 5.321], [4.601, 2.29, 8.915], [3.225, 5.987, 7.676], [1.153, 2.106, 8.489], [0.351, 10.792, 7.322], [7.725, 8.234, 2.237], [10.095, 7.771, 0.216], [2.422, 7.018, 1.299], [7.87, 2.64, 3.675], [10.909, 1.634, 5.974], [1.811, 4.174, 0.345], [7.39, 11.278, 1.633], [8.064, 7.889, 9.371], [5.73, 1.6, 4.532], [5.002, 5.135, 3.974], [4.092, 8.1, 10.022], [6.081, 7.534, 4.583], [9.29, 5.26, 1.018], [9.136, 7.836, 4.613], [6.277, 4.362, 7.955], [5.695, 11.216, 6.834], [1.543, 0.613, 1.812], [2.073, 9.716, 5.729], [3.57, 0.082, 4.178], [4.299, 5.003, 10.18], [2.519, 1.211, 6.294], [6.588, 4.398, 1.908], [5.485, 6.721, 1.569], [10.21, 8.751, 7.522], [4.219, 3.31, 5.833], [8.366, 2.537, 1.096], [0.677, 7.204, 5.501], [11.22, 6.774, 2.786], [1.337, 9.078, 2.784], [11.177, 1.84, 0.044], [1.921, 5.168, 3.167], [7.915, 5.418, 3.783], [10.879, 9.824, 4.893], [10.68, 1.352, 3.336], [10.165, 3.854, 3.317], [6.758, 10.117, 4.23], [4.781, 9.412, 2.543], [1.546, 6.683, 9.788], [4.096, 8.71, 7.461], [7.184, 2.015, 7.131], [6.882, 2.152, 9.931], [2.356, 0.937, 10.545], [3.861, 2.733, 2.869], [9.116, 3.631, 5.877], [1.168, 4.245, 6.712], [10.49, 10.724, 1.225], [4.714, 0.158, 0.751], [7.505, 11.183, 9.002], [1.759, 2.507, 4.385], [9.06, 6.04, 7.13], [11.028, 4.345, 9.71], [1.468, 9.862, 11.027], [3.134, 7.364, 4.284]]}}, "run_times": ["melt and quench on the learned potential PET-MAD-S 1.6 (with VASP's single points, to correct its pressure), 6 runs (97 to 102 atoms): 7,860 to 13,293 s each on 4 vCPUs (AMD EPYC).", "r²SCAN+rVV10 relaxation in VASP, 6 runs (97 to 102 atoms): 895 to 3,928 s each on 16 vCPUs (AMD EPYC, Intel Xeon).", "r²SCAN response to a field in VASP, 4 runs (97 to 102 atoms): 4,358 to 6,327 s each on 16 vCPUs (AMD EPYC).", "r²SCAN response to a field in VASP (again, by damped steps, as the Born charges had missed their sum rule) (102 atoms): 2,921 s on 16 vCPUs (Intel Xeon).", "r²SCAN+rVV10 force constants in VASP, 4 runs (97 to 102 atoms): 1,428 to 5,555 s each on 16 vCPUs (AMD EPYC, Intel Xeon).", "r²SCAN+rVV10 elastic constants in VASP, 6 runs (97 to 102 atoms): 3,448 to 7,439 s each on 16 vCPUs (AMD EPYC, Intel Xeon).", "HSE06 levels in VASP, 4 runs (97 to 102 atoms): 501 to 583 s each on 16 vCPUs (AMD EPYC, Intel Xeon).", "r²SCAN optical spectrum in VASP, 4 runs (97 to 102 atoms): 1,119 to 1,586 s each on 16 vCPUs (AMD EPYC, Intel Xeon)."]}